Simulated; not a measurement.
{"formula": "NaY(BH4)4", "space_group": "C222_1", "property": "infrared spectrum", "method": {"name": "r²SCAN, from the harmonic vibrations at Γ and the Born charges", "program": "dft", "known_error": "In our tests of r²SCAN on 200 measured infrared and Raman lines of 41 crystals, half of the frequencies were within 1.6% and nine in ten within 7%, soft ones worst, but no intensity was compared with a measurement."}, "notes": ["By symmetry, the optical modes are 32A, seen in Raman spectra alone; and 33B1 + 32B2 + 32B3, seen in both Raman and infrared spectra.", "Only a few kinds of bond are examined in naming a mode's motion, so it may also stretch others.", "The lines are at their harmonic, transverse frequencies. Stability away from Γ wasn't calculated. Intensities are areas, averaged over directions and for a mole of the formula as it's written. A relative one has the largest as 100, and is null where symmetry forbids the line. Brackets give the direction of the field that is absorbed. Only the main shares of the kinetic energy are given.", "Harmonic stretches of bonds to H lie several per cent above the real ones.", "The remaining notes are on the crystal's structure and ground state.", "The gap in r²SCAN is typically 20 to 30% too narrow, by our tests."], "caution": "Some of these results are doubtful; see the notes after them.", "values": {"infrared_active_lines": 97, "strongest_line_cm-1": 2534, "its_intensity_km_per_mol": 471, "total_intensity_km_per_mol": 5259, "highest_polar_longitudinal_frequency_cm-1": 2586, "lines": [{"frequency_cm-1": 33, "symmetry": "B1 (∥ c)", "relative_intensity": 1, "raman_active": true, "kinetic_energy": "B 39%, Y 31%, H 18%"}, {"frequency_cm-1": 34, "symmetry": "B2 (∥ b)", "relative_intensity": 0, "raman_active": true, "kinetic_energy": "B 54%, H 27%, Na 19%", "motion": "shifts BH₄ groups"}, {"frequency_cm-1": 48, "symmetry": "A", "relative_intensity": null, "raman_active": true, "kinetic_energy": "Y 44%, Na 36%"}, {"frequency_cm-1": 54, "symmetry": "B3 (∥ a)", "relative_intensity": 5, "raman_active": true, "kinetic_energy": "Y 48%, B 22%, Na 21%"}, {"frequency_cm-1": 59, "symmetry": "B1 (∥ c)", "relative_intensity": 0, "raman_active": true, "kinetic_energy": "B 46%, Y 25%, H 18%", "motion": "shifts BH₄ groups"}, {"frequency_cm-1": 68, "symmetry": "B1 (∥ c)", "relative_intensity": 1, "raman_active": true, "kinetic_energy": "Na 48%, B 31%"}, {"frequency_cm-1": 76, "symmetry": "A", "relative_intensity": null, "raman_active": true, "kinetic_energy": "Na 59%, Y 25%"}, {"frequency_cm-1": 87, "symmetry": "B3 (∥ a)", "relative_intensity": 7, "raman_active": true, "kinetic_energy": "Na 45%, Y 27%, B 20%"}, {"frequency_cm-1": 93, "symmetry": "B1 (∥ c)", "relative_intensity": 2, "raman_active": true, "kinetic_energy": "Na 58%, Y 25%"}, {"frequency_cm-1": 103, "symmetry": "B3 (∥ a)", "relative_intensity": 4, "raman_active": true, "kinetic_energy": "B 55%, H 29%", "motion": "shifts BH₄ groups"}, {"frequency_cm-1": 111, "symmetry": "B2 (∥ b)", "relative_intensity": 2, "raman_active": true, "kinetic_energy": "Na 52%, H 27%, B 20%"}, {"frequency_cm-1": 119, "symmetry": "B2 (∥ b)", "relative_intensity": 3, "raman_active": true, "kinetic_energy": "Na 59%"}, {"frequency_cm-1": 121, "symmetry": "A", "relative_intensity": null, "raman_active": true, "kinetic_energy": "B 60%, H 39%", "motion": "shifts BH₄ groups"}, {"frequency_cm-1": 147, "symmetry": "B3 (∥ a)", "relative_intensity": 4, "raman_active": true, "kinetic_energy": "B 58%, H 27%", "motion": "shifts BH₄ groups"}, {"frequency_cm-1": 152, "symmetry": "B1 (∥ c)", "relative_intensity": 5, "raman_active": true, "kinetic_energy": "H 63%, B 23%", "motion": "turns BH₄ groups"}, {"frequency_cm-1": 152, "symmetry": "A", "relative_intensity": null, "raman_active": true, "kinetic_energy": "H 76%, B 23%", "motion": "turns BH₄ groups"}, {"frequency_cm-1": 155, "symmetry": "B2 (∥ b)", "relative_intensity": 1, "raman_active": true, "kinetic_energy": "H 66%, B 18%", "motion": "turns BH₄ groups"}, {"frequency_cm-1": 165, "symmetry": "B1 (∥ c)", "relative_intensity": 6, "raman_active": true, "kinetic_energy": "B 57%, H 22%, Na 17%", "motion": "shifts BH₄ groups"}, {"frequency_cm-1": 168, "symmetry": "A", "relative_intensity": null, "raman_active": true, "kinetic_energy": "B 63%, H 34%", "motion": "shifts BH₄ groups"}, {"frequency_cm-1": 171, "symmetry": "B3 (∥ a)", "relative_intensity": 0, "raman_active": true, "kinetic_energy": "H 50%, B 43%", "motion": "shifts BH₄ groups"}, {"frequency_cm-1": 171, "symmetry": "B2 (∥ b)", "relative_intensity": 2, "raman_active": true, "kinetic_energy": "H 57%, B 37%"}, {"frequency_cm-1": 179, "symmetry": "A", "relative_intensity": null, "raman_active": true, "kinetic_energy": "B 53%, H 40%", "motion": "shifts BH₄ groups"}, {"frequency_cm-1": 183, "symmetry": "B3 (∥ a)", "relative_intensity": 0, "raman_active": true, "kinetic_energy": "H 90%", "motion": "turns BH₄ groups"}, {"frequency_cm-1": 184, "symmetry": "B2 (∥ b)", "relative_intensity": 7, "raman_active": true, "kinetic_energy": "B 48%, H 30%", "motion": "shifts BH₄ groups"}, {"frequency_cm-1": 186, "symmetry": "A", "relative_intensity": null, "raman_active": true, "kinetic_energy": "H 86%", "motion": "turns BH₄ groups"}, {"frequency_cm-1": 187, "symmetry": "B1 (∥ c)", "relative_intensity": 5, "raman_active": true, "kinetic_energy": "H 71%, B 23%", "motion": "turns BH₄ groups"}, {"frequency_cm-1": 195, "symmetry": "B3 (∥ a)", "relative_intensity": 4, "raman_active": true, "kinetic_energy": "H 64%, B 31%"}, {"frequency_cm-1": 198, "symmetry": "B3 (∥ a)", "relative_intensity": 1, "raman_active": true, "kinetic_energy": "B 56%, H 34%", "motion": "shifts BH₄ groups"}, {"frequency_cm-1": 204, "symmetry": "B1 (∥ c)", "relative_intensity": 5, "raman_active": true, "kinetic_energy": "H 76%, B 17%", "motion": "turns BH₄ groups"}, {"frequency_cm-1": 208, "symmetry": "B2 (∥ b)", "relative_intensity": 0, "raman_active": true, "kinetic_energy": "H 67%, B 30%", "motion": "turns BH₄ groups"}, {"frequency_cm-1": 210, "symmetry": "A", "relative_intensity": null, "raman_active": true, "kinetic_energy": "B 72%, H 26%", "motion": "shifts BH₄ groups"}, {"frequency_cm-1": 223, "symmetry": "B1 (∥ c)", "relative_intensity": 2, "raman_active": true, "kinetic_energy": "B 48%, Na 26%, H 22%", "motion": "shifts BH₄ groups"}, {"frequency_cm-1": 229, "symmetry": "B2 (∥ b)", "relative_intensity": 18, "raman_active": true, "kinetic_energy": "B 58%, Na 24%, H 18%", "motion": "shifts BH₄ groups"}, {"frequency_cm-1": 387, "symmetry": "B1 (∥ c)", "relative_intensity": 0, "raman_active": true, "kinetic_energy": "B 49%, H 34%, Y 17%", "motion": "shifts BH₄ groups"}, {"frequency_cm-1": 400, "symmetry": "B3 (∥ a)", "relative_intensity": 64, "raman_active": true, "kinetic_energy": "B 49%, H 35%, Y 16%", "motion": "shifts BH₄ groups"}, {"frequency_cm-1": 401, "symmetry": "A", "relative_intensity": null, "raman_active": true, "kinetic_energy": "B 54%, H 28%, Y 18%", "motion": "shifts BH₄ groups"}, {"frequency_cm-1": 407, "symmetry": "B2 (∥ b)", "relative_intensity": 50, "raman_active": true, "kinetic_energy": "B 51%, H 35%", "motion": "shifts BH₄ groups"}, {"frequency_cm-1": 420, "symmetry": "B1 (∥ c)", "relative_intensity": 53, "raman_active": true, "kinetic_energy": "B 56%, H 26%, Y 18%", "motion": "shifts BH₄ groups"}, {"frequency_cm-1": 433, "symmetry": "B3 (∥ a)", "relative_intensity": 0, "raman_active": true, "kinetic_energy": "B 56%, H 26%, Y 18%", "motion": "shifts BH₄ groups"}, {"frequency_cm-1": 444, "symmetry": "A", "relative_intensity": null, "raman_active": true, "kinetic_energy": "H 50%, B 48%", "motion": "shifts BH₄ groups"}, {"frequency_cm-1": 445, "symmetry": "B2 (∥ b)", "relative_intensity": 12, "raman_active": true, "kinetic_energy": "B 64%, H 33%", "motion": "shifts BH₄ groups"}, {"frequency_cm-1": 469, "symmetry": "A", "relative_intensity": null, "raman_active": true, "kinetic_energy": "H 70%, B 30%", "motion": "turns BH₄ groups"}, {"frequency_cm-1": 470, "symmetry": "B3 (∥ a)", "relative_intensity": 3, "raman_active": true, "kinetic_energy": "H 84%", "motion": "turns BH₄ groups"}, {"frequency_cm-1": 476, "symmetry": "B2 (∥ b)", "relative_intensity": 0, "raman_active": true, "kinetic_energy": "H 82%, B 18%", "motion": "turns BH₄ groups"}, {"frequency_cm-1": 486, "symmetry": "B1 (∥ c)", "relative_intensity": 0, "raman_active": true, "kinetic_energy": "H 89%", "motion": "turns BH₄ groups"}, {"frequency_cm-1": 493, "symmetry": "B1 (∥ c)", "relative_intensity": 2, "raman_active": true, "kinetic_energy": "H 87%", "motion": "turns BH₄ groups"}, {"frequency_cm-1": 503, "symmetry": "B3 (∥ a)", "relative_intensity": 0, "raman_active": true, "kinetic_energy": "H 93%", "motion": "turns BH₄ groups"}, {"frequency_cm-1": 504, "symmetry": "B1 (∥ c)", "relative_intensity": 0, "raman_active": true, "kinetic_energy": "H 92%", "motion": "turns BH₄ groups"}, {"frequency_cm-1": 511, "symmetry": "B3 (∥ a)", "relative_intensity": 5, "raman_active": true, "kinetic_energy": "H 90%", "motion": "turns BH₄ groups"}, {"frequency_cm-1": 513, "symmetry": "B2 (∥ b)", "relative_intensity": 2, "raman_active": true, "kinetic_energy": "H 92%", "motion": "turns BH₄ groups"}, {"frequency_cm-1": 524, "symmetry": "A", "relative_intensity": null, "raman_active": true, "kinetic_energy": "H 94%", "motion": "turns BH₄ groups"}, {"frequency_cm-1": 537, "symmetry": "B2 (∥ b)", "relative_intensity": 0, "raman_active": true, "kinetic_energy": "H 90%", "motion": "turns BH₄ groups"}, {"frequency_cm-1": 537, "symmetry": "A", "relative_intensity": null, "raman_active": true, "kinetic_energy": "H 91%", "motion": "turns BH₄ groups"}, {"frequency_cm-1": 550, "symmetry": "B3 (∥ a)", "relative_intensity": 0, "raman_active": true, "kinetic_energy": "H 97%", "motion": "turns BH₄ groups"}, {"frequency_cm-1": 553, "symmetry": "B1 (∥ c)", "relative_intensity": 2, "raman_active": true, "kinetic_energy": "H 96%", "motion": "turns BH₄ groups"}, {"frequency_cm-1": 574, "symmetry": "A", "relative_intensity": null, "raman_active": true, "kinetic_energy": "H 97%", "motion": "turns BH₄ groups"}, {"frequency_cm-1": 578, "symmetry": "B2 (∥ b)", "relative_intensity": 0, "raman_active": true, "kinetic_energy": "H 96%", "motion": "turns BH₄ groups"}, {"frequency_cm-1": 1091, "symmetry": "B2 (∥ b)", "relative_intensity": 2, "raman_active": true, "kinetic_energy": "H 86%", "motion": "bends BH₄ groups"}, {"frequency_cm-1": 1091, "symmetry": "B1 (∥ c)", "relative_intensity": 0, "raman_active": true, "kinetic_energy": "H 86%", "motion": "bends BH₄ groups"}, {"frequency_cm-1": 1091, "symmetry": "A", "relative_intensity": null, "raman_active": true, "kinetic_energy": "H 86%", "motion": "bends BH₄ groups"}, {"frequency_cm-1": 1092, "symmetry": "B3 (∥ a)", "relative_intensity": 0, "raman_active": true, "kinetic_energy": "H 86%", "motion": "bends BH₄ groups"}, {"frequency_cm-1": 1096, "symmetry": "B2 (∥ b)", "relative_intensity": 3, "raman_active": true, "kinetic_energy": "H 86%", "motion": "bends BH₄ groups"}, {"frequency_cm-1": 1096, "symmetry": "B3 (∥ a)", "relative_intensity": 5, "raman_active": true, "kinetic_energy": "H 86%", "motion": "bends BH₄ groups"}, {"frequency_cm-1": 1097, "symmetry": "B1 (∥ c)", "relative_intensity": 0, "raman_active": true, "kinetic_energy": "H 86%", "motion": "bends BH₄ groups"}, {"frequency_cm-1": 1097, "symmetry": "A", "relative_intensity": null, "raman_active": true, "kinetic_energy": "H 86%", "motion": "bends BH₄ groups"}, {"frequency_cm-1": 1109, "symmetry": "B2 (∥ b)", "relative_intensity": 0, "raman_active": true, "kinetic_energy": "H 85%, B 15%", "motion": "bends BH₄ groups"}, {"frequency_cm-1": 1113, "symmetry": "A", "relative_intensity": null, "raman_active": true, "kinetic_energy": "H 85%", "motion": "bends BH₄ groups"}, {"frequency_cm-1": 1114, "symmetry": "B1 (∥ c)", "relative_intensity": 8, "raman_active": true, "kinetic_energy": "H 85%", "motion": "bends BH₄ groups"}, {"frequency_cm-1": 1119, "symmetry": "B3 (∥ a)", "relative_intensity": 0, "raman_active": true, "kinetic_energy": "H 85%", "motion": "bends BH₄ groups"}, {"frequency_cm-1": 1120, "symmetry": "A", "relative_intensity": null, "raman_active": true, "kinetic_energy": "H 86%", "motion": "bends BH₄ groups"}, {"frequency_cm-1": 1121, "symmetry": "B2 (∥ b)", "relative_intensity": 6, "raman_active": true, "kinetic_energy": "H 86%", "motion": "bends BH₄ groups"}, {"frequency_cm-1": 1121, "symmetry": "B1 (∥ c)", "relative_intensity": 2, "raman_active": true, "kinetic_energy": "H 86%", "motion": "bends BH₄ groups"}, {"frequency_cm-1": 1123, "symmetry": "B3 (∥ a)", "relative_intensity": 1, "raman_active": true, "kinetic_energy": "H 86%", "motion": "bends BH₄ groups"}, {"frequency_cm-1": 1199, "symmetry": "B1 (∥ c)", "relative_intensity": 58, "raman_active": true, "kinetic_energy": "H 85%, B 15%", "motion": "bends BH₄ groups"}, {"frequency_cm-1": 1202, "symmetry": "B3 (∥ a)", "relative_intensity": 4, "raman_active": true, "kinetic_energy": "H 85%, B 15%", "motion": "bends BH₄ groups"}, {"frequency_cm-1": 1204, "symmetry": "A", "relative_intensity": null, "raman_active": true, "kinetic_energy": "H 84%, B 16%", "motion": "bends BH₄ groups"}, {"frequency_cm-1": 1204, "symmetry": "B1 (∥ c)", "relative_intensity": 0, "raman_active": true, "kinetic_energy": "H 84%, B 16%", "motion": "bends BH₄ groups"}, {"frequency_cm-1": 1206, "symmetry": "B3 (∥ a)", "relative_intensity": 66, "raman_active": true, "kinetic_energy": "H 85%, B 15%", "motion": "bends BH₄ groups"}, {"frequency_cm-1": 1209, "symmetry": "B2 (∥ b)", "relative_intensity": 57, "raman_active": true, "kinetic_energy": "H 85%", "motion": "bends BH₄ groups"}, {"frequency_cm-1": 1231, "symmetry": "B2 (∥ b)", "relative_intensity": 0, "raman_active": true, "kinetic_energy": "H 88%", "motion": "bends BH₄ groups"}, {"frequency_cm-1": 1234, "symmetry": "A", "relative_intensity": null, "raman_active": true, "kinetic_energy": "H 88%", "motion": "bends BH₄ groups"}, {"frequency_cm-1": 1260, "symmetry": "B1 (∥ c)", "relative_intensity": 0, "raman_active": true, "kinetic_energy": "H 100%", "motion": "bends BH₄ groups"}, {"frequency_cm-1": 1261, "symmetry": "B3 (∥ a)", "relative_intensity": 0, "raman_active": true, "kinetic_energy": "H 100%", "motion": "bends BH₄ groups"}, {"frequency_cm-1": 1267, "symmetry": "A", "relative_intensity": null, "raman_active": true, "kinetic_energy": "H 99%", "motion": "bends BH₄ groups"}, {"frequency_cm-1": 1270, "symmetry": "B2 (∥ b)", "relative_intensity": 0, "raman_active": true, "kinetic_energy": "H 99%", "motion": "bends BH₄ groups"}, {"frequency_cm-1": 1270, "symmetry": "B1 (∥ c)", "relative_intensity": 0, "raman_active": true, "kinetic_energy": "H 99%", "motion": "bends BH₄ groups"}, {"frequency_cm-1": 1273, "symmetry": "B3 (∥ a)", "relative_intensity": 3, "raman_active": true, "kinetic_energy": "H 100%", "motion": "bends BH₄ groups"}, {"frequency_cm-1": 1278, "symmetry": "B2 (∥ b)", "relative_intensity": 0, "raman_active": true, "kinetic_energy": "H 99%", "motion": "bends BH₄ groups"}, {"frequency_cm-1": 1280, "symmetry": "A", "relative_intensity": null, "raman_active": true, "kinetic_energy": "H 99%", "motion": "bends BH₄ groups"}, {"frequency_cm-1": 1290, "symmetry": "B1 (∥ c)", "relative_intensity": 0, "raman_active": true, "kinetic_energy": "H 100%", "motion": "bends BH₄ groups"}, {"frequency_cm-1": 1291, "symmetry": "B3 (∥ a)", "relative_intensity": 0, "raman_active": true, "kinetic_energy": "H 100%", "motion": "bends BH₄ groups"}, {"frequency_cm-1": 1298, "symmetry": "B2 (∥ b)", "relative_intensity": 3, "raman_active": true, "kinetic_energy": "H 100%", "motion": "bends BH₄ groups"}, {"frequency_cm-1": 1302, "symmetry": "A", "relative_intensity": null, "raman_active": true, "kinetic_energy": "H 100%", "motion": "bends BH₄ groups"}, {"frequency_cm-1": 1303, "symmetry": "A", "relative_intensity": null, "raman_active": true, "kinetic_energy": "H 100%", "motion": "bends BH₄ groups"}, {"frequency_cm-1": 1303, "symmetry": "B1 (∥ c)", "relative_intensity": 2, "raman_active": true, "kinetic_energy": "H 100%", "motion": "bends BH₄ groups"}, {"frequency_cm-1": 1303, "symmetry": "B3 (∥ a)", "relative_intensity": 0, "raman_active": true, "kinetic_energy": "H 100%", "motion": "bends BH₄ groups"}, {"frequency_cm-1": 1305, "symmetry": "B2 (∥ b)", "relative_intensity": 0, "raman_active": true, "kinetic_energy": "H 100%", "motion": "bends BH₄ groups"}, {"frequency_cm-1": 2297, "symmetry": "B2 (∥ b)", "relative_intensity": 2, "raman_active": true, "kinetic_energy": "H 95%", "motion": "stretches B–H"}, {"frequency_cm-1": 2297, "symmetry": "B1 (∥ c)", "relative_intensity": 12, "raman_active": true, "kinetic_energy": "H 95%", "motion": "stretches B–H"}, {"frequency_cm-1": 2298, "symmetry": "B3 (∥ a)", "relative_intensity": 8, "raman_active": true, "kinetic_energy": "H 97%", "motion": "stretches B–H"}, {"frequency_cm-1": 2299, "symmetry": "B1 (∥ c)", "relative_intensity": 82, "raman_active": true, "kinetic_energy": "H 97%", "motion": "stretches B–H"}, {"frequency_cm-1": 2301, "symmetry": "A", "relative_intensity": null, "raman_active": true, "kinetic_energy": "H 97%", "motion": "stretches B–H"}, {"frequency_cm-1": 2306, "symmetry": "B2 (∥ b)", "relative_intensity": 4, "raman_active": true, "kinetic_energy": "H 97%", "motion": "stretches B–H"}, {"frequency_cm-1": 2308, "symmetry": "A", "relative_intensity": null, "raman_active": true, "kinetic_energy": "H 95%", "motion": "stretches B–H"}, {"frequency_cm-1": 2310, "symmetry": "B3 (∥ a)", "relative_intensity": 25, "raman_active": true, "kinetic_energy": "H 97%", "motion": "stretches B–H"}, {"frequency_cm-1": 2317, "symmetry": "A", "relative_intensity": null, "raman_active": true, "kinetic_energy": "H 93%", "motion": "stretches B–H"}, {"frequency_cm-1": 2321, "symmetry": "B3 (∥ a)", "relative_intensity": 57, "raman_active": true, "kinetic_energy": "H 92%", "motion": "stretches B–H antisymmetrically"}, {"frequency_cm-1": 2321, "symmetry": "B2 (∥ b)", "relative_intensity": 6, "raman_active": true, "kinetic_energy": "H 93%", "motion": "stretches B–H antisymmetrically"}, {"frequency_cm-1": 2326, "symmetry": "B1 (∥ c)", "relative_intensity": 2, "raman_active": true, "kinetic_energy": "H 92%", "motion": "stretches B–H antisymmetrically"}, {"frequency_cm-1": 2338, "symmetry": "B1 (∥ c)", "relative_intensity": 21, "raman_active": true, "kinetic_energy": "H 94%", "motion": "stretches B–H"}, {"frequency_cm-1": 2338, "symmetry": "B3 (∥ a)", "relative_intensity": 17, "raman_active": true, "kinetic_energy": "H 93%", "motion": "stretches B–H"}, {"frequency_cm-1": 2340, "symmetry": "B2 (∥ b)", "relative_intensity": 18, "raman_active": true, "kinetic_energy": "H 95%", "motion": "stretches B–H"}, {"frequency_cm-1": 2344, "symmetry": "A", "relative_intensity": null, "raman_active": true, "kinetic_energy": "H 93%", "motion": "stretches B–H"}, {"frequency_cm-1": 2348, "symmetry": "B1 (∥ c)", "relative_intensity": 27, "raman_active": true, "kinetic_energy": "H 92%", "motion": "stretches B–H antisymmetrically"}, {"frequency_cm-1": 2353, "symmetry": "A", "relative_intensity": null, "raman_active": true, "kinetic_energy": "H 92%", "motion": "stretches B–H antisymmetrically"}, {"frequency_cm-1": 2354, "symmetry": "B3 (∥ a)", "relative_intensity": 0, "raman_active": true, "kinetic_energy": "H 92%", "motion": "stretches B–H antisymmetrically"}, {"frequency_cm-1": 2355, "symmetry": "B2 (∥ b)", "relative_intensity": 44, "raman_active": true, "kinetic_energy": "H 91%", "motion": "stretches B–H antisymmetrically"}, {"frequency_cm-1": 2359, "symmetry": "B1 (∥ c)", "relative_intensity": 2, "raman_active": true, "kinetic_energy": "H 91%", "motion": "stretches B–H antisymmetrically"}, {"frequency_cm-1": 2362, "symmetry": "B3 (∥ a)", "relative_intensity": 18, "raman_active": true, "kinetic_energy": "H 91%", "motion": "stretches B–H antisymmetrically"}, {"frequency_cm-1": 2368, "symmetry": "B2 (∥ b)", "relative_intensity": 48, "raman_active": true, "kinetic_energy": "H 91%", "motion": "stretches B–H antisymmetrically"}, {"frequency_cm-1": 2372, "symmetry": "A", "relative_intensity": null, "raman_active": true, "kinetic_energy": "H 91%", "motion": "stretches B–H antisymmetrically"}, {"frequency_cm-1": 2533, "symmetry": "B1 (∥ c)", "relative_intensity": 0, "raman_active": true, "kinetic_energy": "H 91%", "motion": "stretches B–H antisymmetrically"}, {"frequency_cm-1": 2534, "symmetry": "B3 (∥ a)", "relative_intensity": 100, "raman_active": true, "kinetic_energy": "H 91%", "motion": "stretches B–H antisymmetrically"}, {"frequency_cm-1": 2551, "symmetry": "B2 (∥ b)", "relative_intensity": 26, "raman_active": true, "kinetic_energy": "H 91%", "motion": "stretches B–H antisymmetrically"}, {"frequency_cm-1": 2553, "symmetry": "A", "relative_intensity": null, "raman_active": true, "kinetic_energy": "H 91%", "motion": "stretches B–H antisymmetrically"}, {"frequency_cm-1": 2579, "symmetry": "B1 (∥ c)", "relative_intensity": 50, "raman_active": true, "kinetic_energy": "H 91%", "motion": "stretches B–H antisymmetrically"}, {"frequency_cm-1": 2580, "symmetry": "B3 (∥ a)", "relative_intensity": 0, "raman_active": true, "kinetic_energy": "H 91%", "motion": "stretches B–H antisymmetrically"}, {"frequency_cm-1": 2580, "symmetry": "A", "relative_intensity": null, "raman_active": true, "kinetic_energy": "H 91%", "motion": "stretches B–H antisymmetrically"}, {"frequency_cm-1": 2582, "symmetry": "B2 (∥ b)", "relative_intensity": 35, "raman_active": true, "kinetic_energy": "H 91%", "motion": "stretches B–H antisymmetrically"}]}, "structure": {"cell": {"a": 8.561, "b": 12.145, "c": 9.133}, "sites": [["Na", "4a", 0.0645, 0, 0], ["Y", "4b", 0, 0.6547, 0.25], ["B", "8c", 0.0019, 0.2276, 0.9698], ["B", "8c", 0.2382, 0.4614, 0.7508], ["H", "8c", -0.0003, 0.1729, 0.4211], ["H", "8c", 0.0314, 0.3241, 0.9998], ["H", "8c", 0.102, 0.1976, 0.8807], ["H", "8c", 0.125, 0.2255, 0.5942], ["H", "8c", 0.1411, 0.4948, 0.8395], ["H", "8c", 0.1438, 0.0149, 0.7433], ["H", "8c", 0.1755, 0.466, 0.6291], ["H", "8c", 0.236, 0.1362, 0.2764]], "relaxed_in": "r²SCAN", "starting_structure": "a calculated one from the Materials Project"}, "ground_state": {"method": "r²SCAN", "program": "dft", "energy_above_hull_meV_per_atom": 14, "magnetic_order": "none"}, "notes_on_the_results": {"notes": ["The second strongest line, at 2299 cm⁻¹, is 82% as strong as the strongest, so a small error could make them change places.", "The Born charges, as means over directions and each element's atoms, are 1.17 for Na, 2.68 for Y, 0.10 for B and −0.26 for H. A line's dipole needn't follow from the mean Born charges, since their principal values run from −0.54 to −0.04 for H.", "The polar mode at 33 cm⁻¹ is so soft that a small error in the forces would move it far.", "The lowest vibration at Γ, at 33 cm⁻¹, is too near zero to tell whether the crystal would distort.", "The stiffness against its softest strain is too small, or too uncertain, to tell whether the structure is mechanically stable."]}, "run_times": {"this_property": ["r²SCAN DFPT Γ-point phonons, permittivity and Born charges with their ground state (44 atoms, 3×3×3 k-mesh, further k-points of its own for the field's response): 72 s on 16 vCPUs (AMD EPYC)."]}}